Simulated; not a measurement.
{"formula": "YMg14Bi", "space_group": "Amm2", "property": "orbital make-up of the electronic states", "method": {"name": "r²SCAN, with Löwdin's projections of the states", "program": "our DFT code", "known_error": "In our tests on 61 crystals, our DFT code and VASP agreed within 0.05 eV on a centre and 1 point on a share nine times in ten, but another choice of orbitals often changes a share by 10 to 60% of itself, and typically moves a centre by 0.1 eV, or by 0.3 for an early metal's d and 0.7 for a metal's p."}, "notes": ["Our DFT code projects the states on free atoms' orbitals, made orthogonal by Löwdin's method, and our own script averages over energy, so counts and shares are approximate.", "A shell's centre is the mean energy of the middle 80% of its filled states, over all its element's atoms, and its marks are the means around their 10% and 90% points. Its count includes its share of the bonds, so a formally empty shell has one too.", "Energies are from the Fermi level, and states are counted down to −17 eV. A shell may have gaps between its marks, so its centre is a mean and needn't be a level. Weight in a distant band can pull a mark far out, and the centre too.", "Densities of states are of both spins, and are converged to about 5%, except beside narrow peaks and in dips. Those at the Fermi level are averaged over about 0.1 eV, so beside a steep edge they take in its tail.", "The d shell of Y is wide enough to take in part of the neighbours' states, so its weight in the filled states and at the Fermi level can be too high.", "These states are calculated without spin–orbit coupling, which would split Bi 6p."], "caution": "Some of these results are doubtful; see the notes after them.", "values": {"filled_shells": {"Y 4d": {"electrons_per_atom": 3.0, "centre_eV": -1.57, "lower_mark_eV": -4.2, "upper_mark_eV": -0.3}, "Bi 6s": {"electrons_per_atom": 1.8, "centre_eV": -11.63, "lower_mark_eV": -11.8, "upper_mark_eV": -7.9}, "Bi 6p": {"electrons_per_atom": 4.3, "centre_eV": -3.35, "lower_mark_eV": -5.3, "upper_mark_eV": -1.3}}, "states_at_the_fermi_level_per_eV_per_atom": 0.39, "mean_states_per_eV_per_atom_in_ranges_from_the_fermi_level": {"−1.5 to 0 eV": 0.41, "−0.3 to 0 eV": 0.4, "0 to 0.3 eV": 0.44, "0 to 1.5 eV": 0.47}, "shares_at_the_fermi_level_percent": {"Y 4d": 20, "Bi 6p": 3, "the rest": 77}, "states_at_the_fermi_level_per_eV_per_atom_of_its_element": {"Y 4d": 1.22, "Bi 6s": 0.013, "Bi 6p": 0.2}}, "structure": {"cell": {"a": 10.533, "b": 6.338, "c": 11.341}, "sites": [["Y", "2a", 0, 0, 0], ["Mg", "2b", 0.5, 0, 0.0028], ["Mg", "2b", 0.5, 0, 0.5044], ["Mg", "4c", 0.2494, 0, 0.6677], ["Mg", "4c", 0.2559, 0, 0.1661], ["Mg", "4d", 0, 0.246, 0.2502], ["Mg", "4e", 0.5, 0.2486, 0.7513], ["Mg", "8f", 0.2617, 0.248, 0.914], ["Bi", "2a", 0, 0, 0.4954]], "relaxed_in": "r²SCAN", "starting_structure": "a calculated one from the Alexandria database"}, "ground_state": {"method": "r²SCAN", "program": "our DFT code", "energy_above_hull_meV_per_atom": 89, "magnetic_order": "none"}, "notes_on_the_results": {"notes": ["Within 1.5 eV of the Fermi level the density of states, per eV and atom and averaged over about 0.1 eV, is highest (0.52) at +1.20 eV. Within 1.5 eV of the Fermi level it is lowest (0.36) at −0.75 eV.", "The rest of the states lies in shells that aren't named, such as most elements' outer s, or in no orbital, as between the atoms. At the Fermi level it is so large that the named shells are a poor description. Most metals' empty p shells aren't projected on, so their neighbours' counts and shares take in part of that weight.", "The remaining notes are on the crystal's structure and ground state.", "Learned potentials relaxed some other structures of this formula and put them higher, and DFT didn't calculate them, so one may still be lower."]}, "run_times": {"this_property": ["Our DFT code, r²SCAN single point with density of states (16 atoms, 196 k-points, 1,008-point k-mesh for the density of states): 80 s on 16 vCPUs (AMD EPYC)."]}}